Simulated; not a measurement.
{"formula": "Na5Zr2F13", "space_group": "C2/m", "property": "refractive index and optical absorption", "method": {"name": "r²SCAN by independent particles, moved to HSE06's gap, without excitons, local fields, phonons or spin–orbit coupling", "program": "dft", "known_error": "In our tests on 54 crystals with direct gaps over 1.2 eV, it missed the refractive index measured below the gap by 3% on average, while Abbe numbers were about a quarter too high, and absorption near the edge was often only half the measured."}, "notes": ["The onsets rest on HSE06's gap, which is too narrow in such halides, and leave out excitons, which lower a real edge and so take back part of that error. In our tests on five, that gap lay from 1.5 eV under the measured edge of absorption to 0.3 above it.", "The remaining notes are on the crystal's structure and ground state.", "The gap of a halide in r²SCAN is typically 25 to 35% too narrow, by our tests."], "caution": "The crystal's structure or ground state is in some doubt; see the notes after the results.", "values": {"refractive_index_at_long_wavelengths": 1.43, "electronic_permittivity": 2.05, "refractive_index_at_589_nm": 1.44, "refractive_index_at_589_nm_by_polarisation": {"along c": 1.43, "perpendicular to the bc plane": 1.44, "along b": 1.45}, "birefringence_at_long_wavelengths": 0.01, "birefringence_at_589_nm": 0.011, "abbe_number": 85, "onset_of_direct_absorption_at_1_per_μm_eV": 8.89, "onset_above_band_gap_eV": 0.3, "onset_of_direct_absorption_at_10_per_μm_eV": 9.2, "direct_absorption_at_589_nm_per_μm": 0, "efficiency_of_an_ideal_solar_cell_0.5_μm_thick_by_direct_absorption_percent": 0.0}, "structure": {"cell": {"a": 11.559, "b": 5.485, "c": 8.403, "beta": 97.22}, "sites": [["Na", "2a", 0, 0, 0], ["Na", "4i", 0.1642, 0, 0.4278], ["Na", "4i", 0.2778, 0, 0.8454], ["Zr", "4i", 0.4266, 0, 0.255], ["F", "2d", 0, 0.5, 0.5], ["F", "8j", 0.0623, 0.261, 0.249], ["F", "8j", 0.134, 0.2729, 0.9312], ["F", "8j", 0.1821, 0.2616, 0.6431]], "relaxed_in": "r²SCAN", "starting_structure": "a calculated one from the Materials Project"}, "ground_state": {"method": "r²SCAN", "program": "dft", "energy_above_hull_meV_per_atom": 0, "magnetic_order": "none"}, "notes_on_the_results": {"notes": ["Every transition is moved up by 1.56 eV, which makes the least direct gap 8.61 eV, as in HSE06. That is also its band gap, to within 0.02 eV.", "The transition across r²SCAN's least direct gap, at Γ, is forbidden or nearly so: its Kane energy 2|p|²/m is under 0.01 eV. The first transition at that point whose mean Kane energy is 1 eV or more lies 1.10 eV higher.", "Some polarisation reaches 1 per μm at 8.79 eV, and at 8.94 eV all of them do, a spread of 0.15 eV. The first polarisation lies along b and the last at 25° from a, 90° apart.", "Up to 16 eV, the mean ε₂, smoothed, has peaks of 2.1 at 10.4 eV, 3.2 at 12.4 eV and 2.6 at 13.0 eV.", "The remaining notes are on the crystal's structure and ground state.", "Learned potentials relaxed some other structures of this formula and put them higher, and DFT didn't calculate them, so one may still be lower."]}, "run_times": {"this_property": ["HSE06 single point with band energies (20 atoms, 30 k-points, bands at 5 k-points): 19 s on 16 vCPUs (AMD EPYC).", "r²SCAN single point with independent-particle optics, 2 runs (20 atoms, 72 k-points): 24 s (1 k-point for the optics, 54 empty bands) and 6.3 min (76 empty bands) on 4 vCPUs (AMD EPYC).", "Together these used 32 vCPU-minutes."]}}